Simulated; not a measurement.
{"formula": "Mn5Si2", "space_group": "P4_12_12", "property": "orbital make-up of the electronic states", "method": {"name": "r²SCAN, with Löwdin's projections of the states", "program": "our DFT code", "known_error": "In our tests on 61 crystals, our DFT code and VASP agreed within 0.05 eV on a centre and 1 point on a share nine times in ten, but another choice of orbitals often changes a share by 10 to 60% of itself, and typically moves a centre by 0.1 eV, or by 0.3 for an early metal's d and 0.7 for a metal's p."}, "notes": ["Our DFT code projects the states on free atoms' orbitals, made orthogonal by Löwdin's method, and our own script averages over energy, so counts and shares are approximate.", "A shell's centre is the mean energy of the middle 80% of its filled states, over all its element's atoms, and its marks are the means around their 10% and 90% points. Its count includes its share of the bonds, so a formally empty shell has one too.", "Energies are from the Fermi level, and states are counted down to −12 eV, or −17 for Si 3p. A shell may have gaps between its marks, so its centre is a mean and needn't be a level. Weight in a distant band can pull a mark far out, and the centre too.", "Densities of states are of both spins, and are converged to about 5%, except beside narrow peaks and in dips. Those at the Fermi level are averaged over about 0.1 eV, so beside a steep edge they take in its tail.", "The rest of the states lies in shells that aren't named, such as most elements' outer s, or in no orbital, as between the atoms. Most metals' empty p shells aren't projected on, so their neighbours' counts and shares take in part of that weight.", "The remaining notes are on the crystal's structure and ground state.", "r²SCAN can give a metal moments that are too large, or that the real one lacks, and can choose the wrong order.", "r²SCAN's large moments on Mn made several metals' volumes over 5% too large in our tests."], "caution": "The crystal's structure or ground state is in some doubt; see the notes after the results.", "structure": {"cell": {"a": 8.961, "c": 8.917}, "sites": [["Mn", "4a", 0.05, 0.05, 0], ["Mn", "4a", 0.3569, 0.3569, 0], ["Mn", "8b", 0.0112, 0.6008, 0.829], ["Mn", "8b", 0.0468, 0.1256, 0.2873], ["Mn", "8b", 0.0783, 0.315, 0.8334], ["Mn", "8b", 0.1766, 0.7752, 0.601], ["Si", "8b", 0.029, 0.2306, 0.542], ["Si", "8b", 0.1069, 0.3076, 0.1066]], "relaxed_in": "r²SCAN", "starting_structure": "a measured one from the Crystallography Open Database"}, "values": {"filled_shells": {"Mn 3d": {"electrons_per_atom": 5.8, "centre_eV": -2.66, "lower_mark_eV": -4.7, "upper_mark_eV": -0.8}, "Si 3p": {"electrons_per_atom": 3.3, "centre_eV": -4.12, "lower_mark_eV": -6.7, "upper_mark_eV": -1.2}}, "states_at_the_fermi_level_per_eV_per_atom": 0.62, "mean_states_per_eV_per_atom_in_ranges_from_the_fermi_level": {"−1.5 to 0 eV": 0.8, "−0.3 to 0 eV": 0.59, "0 to 0.3 eV": 0.61, "0 to 1.5 eV": 0.75}, "shares_at_the_fermi_level_percent": {"Mn 3d": 78, "Si 3p": 10, "the rest": 12}, "states_at_the_fermi_level_per_eV_per_atom_of_its_element": {"Mn 3d": 0.69, "Si 3p": 0.21}}, "ground_state": {"method": "r²SCAN", "program": "our DFT code", "energy_above_hull_meV_per_atom": 74, "magnetic_order": "ferrimagnetic", "kind_of_order_is_decided_in_this_method": false}, "notes_on_the_results": {"notes": ["Within 1.5 eV of the Fermi level the density of states, per eV and atom and averaged over about 0.1 eV, is highest (1.05) at the upper end of that range. Within 1.5 eV of the Fermi level it is lowest (0.56) at +0.25 eV.", "The remaining notes are on the crystal's structure and ground state.", "The magnetic order is undecided, since the lowest states are too close to rank with confidence.", "A non-collinear magnetic order, of which none was calculated, is likely to be lower.", "In its magnetic order, a distortion shifts atoms by up to 0.06 Å, which is averaged out in the structure that is given."]}, "run_times": {"this_property": ["Our DFT code, r²SCAN single point with density of states (56 atoms, 4×4×4 k-mesh, 8×8×8 k-mesh for the density of states, spin-polarised): 30 min on 16 vCPUs (AMD EPYC)."]}}